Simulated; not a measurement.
{"property": "binding of a point defect to a dislocation", "host": "AlN", "host_structure": "wurtzite", "dislocation": "threading screw (c-type) dislocation", "burgers_vector": "[0001], 4.98 Å long", "line": "[0001]", "form": "a bonding from a further search", "defect": "Fe in place of Al", "series": ["Substitutes for Al, and its vacancy, at the threading screw (c-type) dislocation in AlN, by defect", "Fe in place of Al at the dislocations of AlN, by dislocation"], "definition": "The defect's energy in the perfect crystal less that at its best place found at the core, each over the same cell without it, so that a positive value means attraction. The defect is defined by the atoms added and removed, and may take any shape. The main value has the Fermi level at the middle of each method's own gap, and on each side the charge that HSE06 makes stable there, among those found. The cores' own bands keep their filling.", "cell": "A periodic cell of 672 atoms, 10.0 Å long along the line, has two straight dislocations of opposite sign. Each lies 19 Å from the nearest other, and the cell was strained to cancel its mean stress, except along the line. One dislocation takes the defect.", "method": "Plane-wave PAW DFT in our DFT code, at 0 K, with no vibrations or spin–orbit coupling. Every run has a cutoff of 330 eV (the middle of its fade, and below the program's default for many elements) and Gaussian smearing of 0.01 eV. r²SCAN relaxed the structures, at its own lattice. The values in HSE06 and a dielectric-dependent r²SCAN hybrid (23.6% exact exchange, which is 1/ε∞ in r²SCAN) are single points on those. Each supercell's energy follows our DFT code's search for lower electronic states, magnetic ones included. The reference is a perfect supercell of 672 atoms with the same length along the line. Forces are under 0.02 eV/Å, at the k-point (¼, ¼, ¼). Charged cells have Kumagai and Oba's correction, with r²SCAN's static permittivity (a mean of 8.2), and the two cells are aligned by the potential at the atoms farthest from the cores. A charge counts only where our own test finds its carriers bound to the defect, and not spread through the cell or along a core. A carrier that only a hybrid's own relaxation would trap is missed.", "search": "At the core the learned potential PET-OMat made 62 relaxations, from unlike sites and from random leaps. At each charge of the main search another learned potential relaxed 42 starts. DFT relaxed 20 structures: the lowest of those and some sites picked for their strain or bonding, and at other charges its own lowest. The perfect crystal was searched likewise, with 5 in DFT.", "known_errors": "This kind of calculation missed its small check against measurements. In Si, r²SCAN binds neutral O 44% and neutral B 90% more strongly than measured, and neutral Au 53% more weakly, though measurements average over sites. A weaker check of sites, mostly against images of nitride alloys, passed with 9 of 10: in eight cases in GaN, AlN and diamond (four from one experiment) r²SCAN puts the solute on the observed side of the core, as its size alone would, and in GaN it picks the dislocation that gathers more Al, but not the one that gathers more Mg. Binding energies in other hosts, and the charge levels, are unchecked. In 15 repeats, a cell with 1.8 times the atoms changed r²SCAN's binding by 0.025 eV (3%) on average, and by up to 0.08 eV (20%) for a charged dopant in GaAs. In 5, a longer line changed it by 0.016 eV (1%) on average. In 29 random cases, two searches from different seeds, one twice as wide and neither with exchanges of atoms, gave main values within 0.05 eV in 25. For a vacancy and an interstitial in SiC they differed by 0.6 and 0.7 eV (19 and 66%). In 6 cases the energy at some charge differed by over 0.1 eV, so the other charges and the levels are less sure. On 67 bindings in 14 semiconductors, r²SCAN in VASP differed by 0.024 eV (2%) on average, and at most by 0.18 eV (43%), for Cu in InP. That leaves out five in which VASP ended in another spin state, and those in which it gave no value. In 58 tests of r²SCAN, PBEsol and RPBE on small cells, these settings gave forces within 0.5% of those at 600 eV with the default cores.", "charge": {"at_the_core": 0, "in_the_perfect_crystal": 0}, "binding_energy_eV": {"r²SCAN": 1.78, "HSE06": 1.33, "dielectric-dependent r²SCAN hybrid": 1.04}, "agreement": "All find attraction. They span 0.74 eV, or 53% of their mean size.", "by_charge": {"+2": {"r²SCAN at the core": "4 N at 1.77–2.14 Å, 3.0 μB", "r²SCAN in the perfect crystal": "4 N at 1.83–1.85 Å, 3.0 μB, and metastable, as freeing carriers to a band gains 0.22 eV"}, "+1": {"r²SCAN at the core": "4 N at 1.74–1.96 Å, 4.0 μB", "r²SCAN in the perfect crystal": "4 N at 1.87–1.91 Å, 4.0 μB", "binding_eV": {"r²SCAN": 2.52, "HSE06": 2.37}}, "0": {"r²SCAN at the core": "4 N at 1.86–1.92 Å, 3.0 μB", "r²SCAN in the perfect crystal": "4 N at 1.96–1.97 Å, 5.0 μB", "binding_eV": {"r²SCAN": 1.78, "HSE06": 1.33}}, "−1": {"r²SCAN at the core": "3 N at 1.79–1.91 Å, 4.0 μB", "r²SCAN in the perfect crystal": "4 N at 2.01–2.06 Å, 4.0 μB", "binding_eV": {"r²SCAN": 2.39, "HSE06": 1.85}}, "−2": {"r²SCAN at the core": "3 N at 1.87–1.92 Å, 3.0 μB, but not stable while the clean core is neutral, so the core itself may hold these carriers", "r²SCAN in the perfect crystal": "4 N at 2.07–2.12 Å, 3.0 μB, and metastable, as freeing carriers to a band gains 0.08 eV"}}, "charge_levels": {"about": "Transitions between the charges that count, in eV above the perfect crystal's valence edge, so with no shallow, hydrogen-like ones. HSE06 has only the charges that r²SCAN makes stable, or nearly so, in or near its gap, at the core or in the crystal. The core's are given only within the window in which the clean core stays neutral, as judged by the clean array's bands and by opening or forming a bond to trap two carriers, with like trials of one. Here it's narrowed by a deeper trap, which separate runs found by relaxing a guest's charged form without the guest.", "r²SCAN": {"crystal's_gap": 4.91, "in_the_perfect_crystal": {"+1/0": 0.34, "0/−1": 3.1}, "window": [1.14, 3.24], "at_the_core": {"+2/0": 1.17, "0/−1": 2.49}, "binding_eV_with_the_Fermi_level_at_the_window's_ends": [1.84, 2.39]}, "HSE06": {"crystal's_gap": 5.59, "in_the_perfect_crystal": {"+1/0": 0.39, "0/−1": 3.36}, "window": [1.78, 3.77], "at_the_core": {"0/−1": 2.84}, "binding_eV_with_the_Fermi_level_at_the_window's_ends": [1.33, 1.85]}}, "by_place": {"about": "r²SCAN's binding at each unlike place that it relaxed, with the charge 0 there and in the perfect crystal.", "columns": ["x from the core's middle (Å)", "y", "the clean site's volume (% over the crystal's)", "nearest atoms", "binding (eV)"], "rows": [[-0.1, -1.4, 3.8, "4 N at 1.86–1.92 Å, with 3 μB, for 5 in the crystal", 1.78], [0.5, -0.7, 11.7, "3 N at 1.71–1.83 Å, with 3 μB, for 5 in the crystal", 1.55], [1.2, -1.7, 18.8, "4 N at 1.97–2.42 Å", 1.03], [1.6, 1.9, 1.6, "4 N at 1.88–2.10 Å, with 3 μB, for 5 in the crystal", 0.89], [-1.9, 2.0, -10.1, "4 N at 1.89–1.95 Å", 0.35], [9.3, 9.9, 0.1, "4 N at 1.95–1.97 Å", 0.01, "between the dislocations"]]}, "structures_in_r²SCAN": {"about": "Of the main states. Atoms are given in Å from the guest, with z along the line, and at the core y normal to {1-100}. The crystal's nearest neighbours are 1.89 Å apart. A Löwdin charge depends on its basis, and suits only a comparison of the two places.", "clean_core": {"period_ang": 9.96, "in_9.96_ang_of_line": {"rings_of_3_4_5_or_7_atoms": {"4": 4}, "atoms_without_their_four_usual_neighbours": {"Al bonded to 3 N": 4, "N bonded to 3 Al": 4}}, "shortest_and_longest_bonds_ang": {"Al–N": [1.75, 2.12]}, "least_and_greatest_bond_angle_deg": [82, 162]}, "at_the_core": {"ang_from_the_core's_middle": 1.4, "clean_site's_Voronoi_volume_percent_over_the_crystal's": 3.8, "clean_site's_neighbours": {"N": 4}, "electron's_potential_energy_at_the_clean_site_over_the_far_atoms'_eV": -0.12, "nearest_atoms": "4 N at 1.86–1.92 Å", "ang_off_its_site": 0.07, "host_atoms_that_moved_over_0.3_bonds": 0, "Lowdin_charge_e": 1.25, "moment_added_to_the_cell_muB": 3.0, "guest's_Hirshfeld_moment_muB": 2.56, "atoms": ["Fe 0.00 0.00 0.00", "N 0.00 0.31 1.84", "N -1.73 -0.59 -0.54", "N 1.82 -0.44 0.35", "N 0.19 0.02 -1.91", "Al 1.87 -0.60 -1.48", "Al -0.33 2.05 1.39", "Al -1.58 -2.30 0.18", "Al 1.60 -2.20 0.85", "Al -1.58 -0.45 2.37", "Al -1.58 -0.51 -2.38", "N 0.10 -3.08 -0.11", "Al -3.13 0.56 -0.48"]}, "in_the_perfect_crystal": {"nearest_atoms": "4 N at 1.96–1.97 Å", "ang_off_its_site": 0.01, "host_atoms_that_moved_over_0.3_bonds": 0, "Lowdin_charge_e": 1.58, "moment_added_to_the_cell_muB": 5.0, "guest's_Hirshfeld_moment_muB": 3.89, "relaxation_volume_from_the_cell's_pressure_ang3": 2.6, "atoms": ["Fe 0.00 0.00 0.00", "N 1.61 -0.93 -0.61", "N 0.00 1.86 -0.61", "N -1.61 -0.93 -0.61", "N 0.00 0.00 1.97", "N 0.00 0.00 -3.07", "Al 0.00 1.80 -2.50", "Al 1.56 -0.90 -2.50", "Al -1.56 -0.90 -2.50", "Al 0.00 1.81 2.50", "Al -1.56 -0.90 2.50", "Al 1.56 -0.90 2.50", "Al -1.56 2.70 0.01", "Al 1.56 2.70 0.01", "Al -3.12 0.00 0.01", "Al 3.12 0.00 0.01", "Al -1.56 -2.71 0.01", "Al 1.56 -2.71 0.01"]}}, "run_times": ["r²SCAN relaxation of the host alone in the dipole's cell, with a search for lower electronic states, in our DFT code (672 atoms): 553 s on 16 vCPUs (AMD EPYC).", "a search of a defect's sites and shapes, with the learned potential PET-OMat, 2 runs (672 atoms): 166 to 270 s each on 16 vCPUs (AMD EPYC).", "r²SCAN relaxation of the defect in the dipole's cell, with a search for lower electronic states, in our DFT code, 16 runs (672 atoms): 966 to 5,567 s each on 16 vCPUs (AMD EPYC, Intel Xeon).", "relaxations with a learned potential, and not DFT, 10 runs (672 atoms): 5 to 15 s each on one shared H100.", "r²SCAN relaxation of the defect in the dipole's cell, with a search for lower electronic states, in our DFT code, 4 runs (672 atoms): 42 to 61 s each on one H100.", "r²SCAN relaxation of the host after the guest has left, in the dipole's cell, with a search for lower electronic states, in our DFT code, 5 runs (672 atoms): 23 to 31 s each on one H100.", "r²SCAN relaxation of the host after the guest has left, in the dipole's cell, with a search for lower electronic states, in our DFT code, 4 runs (672 atoms): 511 to 1,340 s each on 16 vCPUs (AMD EPYC, Intel Xeon).", "HSE06 single point of the defect in the dipole's cell, with a search for lower electronic states, in our DFT code, 5 runs (672 atoms): 66 to 147 s each on one H100.", "HSE06 single point of the host alone in the dipole's cell, with a search for lower electronic states, in our DFT code (672 atoms): 37 s on one H200.", "r²SCAN relaxation of carriers that the clean core traps, in the dipole's cell, with a search for lower electronic states, in our DFT code, 11 runs (672 atoms): 645 to 8,561 s each on 16 vCPUs (AMD EPYC, Intel Xeon).", "HSE06 single point of carriers that the clean core traps, in the dipole's cell, with a search for lower electronic states, in our DFT code, 4 runs (672 atoms): 1,423 to 1,816 s each on 32 vCPUs (AMD EPYC 9755, Intel Xeon).", "dielectric-dependent r²SCAN hybrid single point of the defect in the dipole's cell, with a search for lower electronic states, in our DFT code (672 atoms): 166 s on one H100.", "dielectric-dependent r²SCAN hybrid single point of the host alone in the dipole's cell, with a search for lower electronic states, in our DFT code (672 atoms): 53 s on one H200.", "r²SCAN relaxation of the host alone in the perfect supercell, with a search for lower electronic states, in our DFT code (672 atoms): 371 s on 16 vCPUs (AMD EPYC).", "r²SCAN relaxation of the defect in the perfect supercell, with a search for lower electronic states, in our DFT code, 5 runs (672 atoms): 1,480 to 4,490 s each on 16 vCPUs (AMD EPYC, Intel Xeon).", "HSE06 single point of the defect in the perfect supercell, with a search for lower electronic states, in our DFT code, 5 runs (672 atoms): 82 to 222 s each on one H100.", "HSE06 single point of the host alone in the perfect supercell, with a search for lower electronic states, in our DFT code (672 atoms): 45 s on one H200.", "HSE06 single point of the defect in the perfect supercell, with a search for lower electronic states, in our DFT code, which lacked memory, which ended unfinished: 7,607 s on 32 vCPUs (Intel Xeon).", "dielectric-dependent r²SCAN hybrid single point of the defect in the perfect supercell, with a search for lower electronic states, in our DFT code (672 atoms): 115 s on one H100.", "dielectric-dependent r²SCAN hybrid single point of the host alone in the perfect supercell, with a search for lower electronic states, in our DFT code (672 atoms): 54 s on one H200."]}